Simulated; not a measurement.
{"formula": "MnCu3Zn12", "space_group": "P4/mmm", "property": "magnetic moments under pressure", "method": {"name": "r²SCAN, from cells of slightly less and more volume with the shape and atoms relaxed, at 0 K", "program": "dft", "known_error": "In our tests of r²SCAN on three strongly magnetic metals, the net moment's fall with pressure was within 12% of the measured one in two of them, but three times too small in YFe₂, and in 29 crystals whose d ln m/d ln V was 1 or more, another meta-GGA found no magnetic order in half, and typically differed by a factor of two in the rest."}, "notes": ["The remaining notes are on the crystal's structure and ground state.", "r²SCAN can give a metal moments that are too large, or that the real one lacks, and can choose the wrong order."], "caution": "The crystal's structure or ground state is in some doubt; see the notes after the results.", "values": {"log_moment_slope_with_log_volume": 0.84, "hydrostatic_bulk_modulus_GPa": 110}, "structure": {"cell": {"a": 3.789, "c": 14.831}, "sites": [["Mn", "1a", 0, 0, 0], ["Cu", "1b", 0, 0, 0.5], ["Cu", "2g", 0, 0, 0.2518], ["Zn", "1c", 0.5, 0.5, 0], ["Zn", "1d", 0.5, 0.5, 0.5], ["Zn", "2h", 0.5, 0.5, 0.2533], ["Zn", "4i", 0, 0.5, 0.1292], ["Zn", "4i", 0, 0.5, 0.3761]], "relaxed_in": "r²SCAN", "starting_structure": "a calculated one from the Alexandria database"}, "ground_state": {"method": "r²SCAN", "program": "dft", "energy_above_hull_meV_per_atom": 32, "magnetic_order": "ferromagnetic", "kind_of_order_is_decided_in_this_method": false}, "notes_on_the_results": {"notes": ["With 2% less and more volume (steps of 0.02 in ln V), and the shape and atoms relaxed, in the same magnetic order, the pressure changes by +2.31 and −2.08 GPa, which is a bulk modulus of 110 GPa. Each 1% of volume changes a by 0.36% and c by 0.28%.", "The integral of the spin density's size, which is 0.27 μB per atom, changes by −1.69% when squeezed and by +1.68% when stretched, so d ln m/d ln V is 0.84. The net moment changes by −0.033 and +0.032 μB per formula unit.", "The remaining notes are on the crystal's structure and ground state.", "The magnetic order is undecided, since the lowest states are too close to rank with confidence."]}, "run_times": {"this_property": ["r²SCAN relaxation in a fixed cell, 7 runs (16 atoms, 400 k-points, spin-polarised): from 18 s (1 step) to 65 s (3 steps) on 16 vCPUs, summing to 5.2 min."]}}